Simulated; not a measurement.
{"formula": "Eu4OBr6", "space_group": "P6_3mc", "property": "orbital make-up of the electronic states", "method": {"name": "r²SCAN+rVV10, with Löwdin's projections of the states", "program": "our DFT code", "known_error": "In our tests on 61 crystals, our DFT code and VASP agreed within 0.05 eV on a centre and 1 point on a share nine times in ten, but another choice of orbitals often changes a share by 10 to 60% of itself, and typically moves a centre by 0.1 eV, or by 0.3 for an early metal's d and 0.7 for a metal's p."}, "notes": ["Our DFT code projects the states on free atoms' orbitals, made orthogonal by Löwdin's method, and our own script averages over energy, so counts and shares are approximate.", "A shell's centre is the mean energy of the middle 80% of its filled states, over all its element's atoms, and its marks are the means around their 10% and 90% points. Its count includes its share of the bonds, so a formally empty shell has one too.", "What a shell has below the lowest energy that is counted, as in the 2s bands of N, O and F, is left out, so its count can be short.", "Energies are from the valence-band top, and states are counted down to −12 eV. A shell may have gaps between its marks, so its centre is a mean and needn't be a level. Weight in a distant band can pull a mark far out, and the centre too.", "The shares of the highest filled and the lowest empty state are means over any states that are degenerate with them. Those within 0.3 eV can differ, since a flatter band nearby can outweigh that state.", "The rest of the states lies in shells that aren't named, such as most elements' outer s, or in no orbital, as between the atoms. At the lowest empty state it is so large that the named shells are a poor description. Most metals' empty p shells aren't projected on, so their neighbours' counts and shares take in part of that weight.", "The d shell of Eu is wide enough to take in part of the neighbours' states, so its weight in the filled states can be too high.", "These states are calculated without spin–orbit coupling, which would split Br 4p and Eu 4f.", "The remaining notes are on the crystal's structure and ground state.", "r²SCAN can make the volume of a compound of divalent Eu 5% too small.", "r²SCAN puts europium's filled 4f states too high, so the real gap may be much wider than r²SCAN's.", "r²SCAN+rVV10 can choose the wrong magnetic order, or give one to a crystal that really has none."], "values": {"filled_shells": {"Eu 5d": {"electrons_per_atom": 0.9, "centre_eV": -5.32, "lower_mark_eV": -6.5, "upper_mark_eV": -3.6}, "Eu 4f": {"electrons_per_atom": 7.0, "centre_eV": -0.22, "lower_mark_eV": -0.3, "upper_mark_eV": -0.1}, "O 2p": {"electrons_per_atom": 4.8, "centre_eV": -4.46, "lower_mark_eV": -5.4, "upper_mark_eV": -4.0}, "Br 4p": {"electrons_per_atom": 5.3, "centre_eV": -5.2, "lower_mark_eV": -6.4, "upper_mark_eV": -4.2}}, "shares_within_0.3_eV_of_the_valence_band_top_percent": {"Eu 4f": 98, "Eu 5d": 1}, "shares_within_0.3_eV_of_the_conduction_band_bottom_percent": {"Eu 5d": 75, "Br 4p": 3, "Eu 4f": 2, "O 2p": 1, "the rest": 20}, "shares_of_the_highest_filled_state_percent": {"Eu 4f": 95, "O 2p": 2, "Br 4p": 2, "Eu 5d": 1}, "shares_of_the_lowest_empty_state_percent": {"Eu 5d": 3, "Eu 4f": 2, "Br 4p": 1, "the rest": 95}, "other_spins_edge_below_the_valence_band_top_eV": 3.86, "other_spins_edge_above_the_conduction_band_bottom_eV": 0.46, "top_and_bottom_have_opposite_spins": false}, "structure": {"cell": {"a": 9.734, "c": 7.421}, "sites": [["Eu", "2b", "1/3", "2/3", 0], ["Eu", "6c", 0.2002, 0.7998, 0.4151], ["O", "2b", "1/3", "2/3", 0.3149], ["Br", "6c", 0.1376, 0.8624, 0.028], ["Br", "6c", 0.4668, 0.5332, 0.7102]], "relaxed_in": "r²SCAN+rVV10", "starting_structure": "a measured one from the Crystallography Open Database"}, "ground_state": {"method": "r²SCAN+rVV10", "program": "our DFT code", "energy_above_hull_meV_per_atom": 0, "magnetic_order": "ferromagnetic"}, "run_times": {"this_property": ["Our DFT code, r²SCAN+rVV10 single point with density of states (22 atoms, 36 k-points, 392-point k-mesh for the density of states, spin-polarised): 3.0 min on 16 vCPUs (AMD EPYC)."]}}